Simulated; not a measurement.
{"series": "Al0.75Sc0.25N with 4 Ca on cation sites and 4 X on cation sites, in a cell of 48 formula units, stress-free", "what_changes": "the element X", "about": "These values are gathered from the members' own records, and the series may have further members that aren't given here. A pair of members is compared in the methods that have both. The methods disagree on it if two put it in opposite orders, each by more than any stated margin, and it's otherwise too close to tell if one is within that margin. Signs are counted likewise. A percentage is null where the mean size is within the margin. Agreement between methods doesn't show that they're right.", "quantities": [{"quantity": "the rock salt phase's energy over the wurtzite phase's, in meV per formula unit", "methods_and_checks": ["DFT, from structures that the learned potential PET-MAD proposed. Each semilocal functional has its own relaxations, and any other method is a single point on those of r²SCAN+rVV10. Rock salt's cations are always quasi-random. The nearest checks against measurements follow, for r²SCAN+rVV10. The dopant's share past which rock salt is lower than wurtzite, against where it first appears in films: 33% off on 4 values (mark 25%). This missed our marks. It's 49% against 35 to 40% in AlScN, 37% against 58% in ZnMgO, and 19% against 30% in AlCrN."], "members": [{"member": "Ti", "r²SCAN+rVV10": 109.4, "r²SCAN": 153.9, "PBEsol": 38.6, "LDA": 12.2, "HSE06": 127.3}, {"member": "Zr", "r²SCAN+rVV10": 105.0, "r²SCAN": 150.0, "PBEsol": 34.7, "LDA": 11.1, "HSE06": 119.7}, {"member": "Hf", "r²SCAN+rVV10": 98.3, "r²SCAN": 144.0, "PBEsol": 30.2, "LDA": 6.8, "HSE06": 114.2}], "agreement": {"margin": 2.0, "all methods": {"on_each_member's_sign": {"agree": 3, "disagree": 0}, "on_each_pair's_order": {"agree": 2, "disagree": 0, "too_close_to_tell": 1}}, "r²SCAN against r²SCAN+rVV10": {"on_each_member's_sign": {"agree": 3, "disagree": 0}, "on_each_pair's_order": {"agree": 3, "disagree": 0}, "mean_difference": 45.1, "mean_absolute_difference_as_percent_of_the_mean_size": 43.2, "mean_absolute_difference_in_changes_between_members_as_percent_of_their_mean_size": 10.8}, "PBEsol against r²SCAN+rVV10": {"on_each_member's_sign": {"agree": 3, "disagree": 0}, "on_each_pair's_order": {"agree": 3, "disagree": 0}, "mean_difference": -69.7, "mean_absolute_difference_as_percent_of_the_mean_size": 66.9, "mean_absolute_difference_in_changes_between_members_as_percent_of_their_mean_size": 24.3}, "LDA against r²SCAN+rVV10": {"on_each_member's_sign": {"agree": 3, "disagree": 0}, "on_each_pair's_order": {"agree": 2, "disagree": 0, "too_close_to_tell": 1}, "mean_difference": -94.2, "mean_absolute_difference_as_percent_of_the_mean_size": 90.4, "mean_absolute_difference_in_changes_between_members_as_percent_of_their_mean_size": 51.4}, "HSE06 against r²SCAN+rVV10": {"on_each_member's_sign": {"agree": 3, "disagree": 0}, "on_each_pair's_order": {"agree": 3, "disagree": 0}, "mean_difference": 16.2, "mean_absolute_difference_as_percent_of_the_mean_size": 15.5, "mean_absolute_difference_in_changes_between_members_as_percent_of_their_mean_size": 28.8}}}, {"quantity": "the wurtzite phase's gap, in eV", "methods_and_checks": ["DFT, from structures that the learned potential PET-MAD proposed. Each semilocal functional has its own relaxations, and any other method is a single point on those of r²SCAN+rVV10. The gap counts a defect's level. The nearest checks against measurements follow. The HSE06 gap, against AlScN, AlBN, AlYN and ZnMgO films: 12% off on 13 values (mark 10%); the changes are 39% off; 7 of 8 go the right way. This missed our marks."], "members": [{"member": "Ti", "r²SCAN+rVV10": 1.93, "r²SCAN": 1.93, "PBEsol": 1.67, "LDA": 1.65, "HSE06": 2.8}, {"member": "Zr", "r²SCAN+rVV10": 2.33, "r²SCAN": 2.35, "PBEsol": 2.0, "LDA": 1.96, "HSE06": 3.13}, {"member": "Hf", "r²SCAN+rVV10": 2.48, "r²SCAN": 2.5, "PBEsol": 2.13, "LDA": 2.09, "HSE06": 3.3}], "agreement": {"margin": 0.03, "all methods": {"on_each_member's_sign": {"agree": 3, "disagree": 0}, "on_each_pair's_order": {"agree": 3, "disagree": 0}}, "r²SCAN against r²SCAN+rVV10": {"on_each_member's_sign": {"agree": 3, "disagree": 0}, "on_each_pair's_order": {"agree": 3, "disagree": 0}, "mean_difference": 0.0133, "mean_absolute_difference_as_percent_of_the_mean_size": 0.6, "mean_absolute_difference_in_changes_between_members_as_percent_of_their_mean_size": 3.6}, "PBEsol against r²SCAN+rVV10": {"on_each_member's_sign": {"agree": 3, "disagree": 0}, "on_each_pair's_order": {"agree": 3, "disagree": 0}, "mean_difference": -0.313, "mean_absolute_difference_as_percent_of_the_mean_size": 13.9, "mean_absolute_difference_in_changes_between_members_as_percent_of_their_mean_size": 16.4}, "LDA against r²SCAN+rVV10": {"on_each_member's_sign": {"agree": 3, "disagree": 0}, "on_each_pair's_order": {"agree": 3, "disagree": 0}, "mean_difference": -0.347, "mean_absolute_difference_as_percent_of_the_mean_size": 15.4, "mean_absolute_difference_in_changes_between_members_as_percent_of_their_mean_size": 20.0}, "HSE06 against r²SCAN+rVV10": {"on_each_member's_sign": {"agree": 3, "disagree": 0}, "on_each_pair's_order": {"agree": 3, "disagree": 0}, "mean_difference": 0.83, "mean_absolute_difference_as_percent_of_the_mean_size": 36.9, "mean_absolute_difference_in_changes_between_members_as_percent_of_their_mean_size": 12.7}}}, {"quantity": "the barrier to uniform reversal by the layered hexagonal structure, in meV per formula unit", "methods_and_checks": ["DFT, from structures that the learned potential PET-MAD proposed. Each semilocal functional has its own relaxations, and any other method is a single point on those of r²SCAN+rVV10. A barrier is its top over the starting state, so it leaves out the larger climb from any lower structure on the way. Barriers have no measured values. The nearest checks against measurements follow, for r²SCAN+rVV10. The steepest slope of a uniform reversal's energy against its polarisation, in stress-free cells, against alloy films' coercive fields: 4.0 times as large on 9 values (mark 50%). This missed our marks. In clamped AlScN it's 6 times. Films switch by nuclei and moving walls. That slope's relative changes, against those of coercive fields: the changes are 39% off; 12 of 14 go the right way. This met our marks."], "members": [{"member": "Ti", "r²SCAN+rVV10": 86.5, "r²SCAN": 96.2, "PBEsol": 55.8, "LDA": 47.6, "HSE06": 87.3}, {"member": "Zr", "r²SCAN+rVV10": 81.8, "r²SCAN": 91.5, "PBEsol": 49.6, "LDA": 41.9, "HSE06": 79.8}, {"member": "Hf", "r²SCAN+rVV10": 79.9, "r²SCAN": 89.7, "PBEsol": 49.2, "LDA": 41.6, "HSE06": 78.8}], "agreement": {"margin": 2.0, "all methods": {"on_each_member's_sign": {"agree": 3, "disagree": 0}, "on_each_pair's_order": {"agree": 2, "disagree": 0, "too_close_to_tell": 1}}, "r²SCAN against r²SCAN+rVV10": {"on_each_member's_sign": {"agree": 3, "disagree": 0}, "on_each_pair's_order": {"agree": 2, "disagree": 0, "too_close_to_tell": 1}, "mean_difference": 9.73, "mean_absolute_difference_as_percent_of_the_mean_size": 11.8, "mean_absolute_difference_in_changes_between_members_as_percent_of_their_mean_size": 1.5}, "PBEsol against r²SCAN+rVV10": {"on_each_member's_sign": {"agree": 3, "disagree": 0}, "on_each_pair's_order": {"agree": 2, "disagree": 0, "too_close_to_tell": 1}, "mean_difference": -31.2, "mean_absolute_difference_as_percent_of_the_mean_size": 37.7, "mean_absolute_difference_in_changes_between_members_as_percent_of_their_mean_size": 22.7}, "LDA against r²SCAN+rVV10": {"on_each_member's_sign": {"agree": 3, "disagree": 0}, "on_each_pair's_order": {"agree": 2, "disagree": 0, "too_close_to_tell": 1}, "mean_difference": -39.0, "mean_absolute_difference_as_percent_of_the_mean_size": 47.2, "mean_absolute_difference_in_changes_between_members_as_percent_of_their_mean_size": 24.2}, "HSE06 against r²SCAN+rVV10": {"on_each_member's_sign": {"agree": 3, "disagree": 0}, "on_each_pair's_order": {"agree": 2, "disagree": 0, "too_close_to_tell": 1}, "mean_difference": -0.767, "mean_absolute_difference_as_percent_of_the_mean_size": 1.6, "mean_absolute_difference_in_changes_between_members_as_percent_of_their_mean_size": 42.4}}}, {"quantity": "the barrier on the lowest free path found, in meV per formula unit", "methods_and_checks": ["DFT, from structures that the learned potential PET-MAD proposed. Each semilocal functional has its own relaxations, and any other method is a single point on those of r²SCAN+rVV10. A barrier is its top over the starting state, so it leaves out the larger climb from any lower structure on the way. On a free path the rows of atoms needn't reverse in step, so its barrier depends on the cell's size. The main method is r²SCAN+rVV10. The other methods have only the saddle that is highest in the main one. Barriers have no measured values. The nearest checks against measurements follow, for r²SCAN+rVV10. The steepest slope of a uniform reversal's energy against its polarisation, in stress-free cells, against alloy films' coercive fields: 4.0 times as large on 9 values (mark 50%). This missed our marks. In clamped AlScN it's 6 times. Films switch by nuclei and moving walls. That slope's relative changes, against those of coercive fields: the changes are 39% off; 12 of 14 go the right way. This met our marks."], "members": [{"member": "Ti", "note": "Its own record lists a doubt. In LDA no saddle was found near the free path's top, so it has no value there.", "r²SCAN+rVV10": 60.3, "r²SCAN": 59.2, "PBEsol": 53.5, "HSE06": 58.5}, {"member": "Zr", "note": "Its own record lists a doubt. In LDA no saddle was found near the free path's top, so it has no value there.", "r²SCAN+rVV10": 49.1, "r²SCAN": 48.1, "PBEsol": 43.7, "HSE06": 47.4}, {"member": "Hf", "note": "Its own record lists a doubt. In LDA no saddle was found near the free path's top, so it has no value there.", "r²SCAN+rVV10": 53.4, "r²SCAN": 51.2, "PBEsol": 43.5, "HSE06": 49.7}], "agreement": {"margin": 2.0, "all methods": {"on_each_member's_sign": {"agree": 3, "disagree": 0}, "on_each_pair's_order": {"agree": 2, "disagree": 0, "too_close_to_tell": 1}}, "r²SCAN against r²SCAN+rVV10": {"on_each_member's_sign": {"agree": 3, "disagree": 0}, "on_each_pair's_order": {"agree": 3, "disagree": 0}, "mean_difference": -1.43, "mean_absolute_difference_as_percent_of_the_mean_size": 2.6, "mean_absolute_difference_in_changes_between_members_as_percent_of_their_mean_size": 10.7}, "PBEsol against r²SCAN+rVV10": {"on_each_member's_sign": {"agree": 3, "disagree": 0}, "on_each_pair's_order": {"agree": 2, "disagree": 0, "too_close_to_tell": 1}, "mean_difference": -7.37, "mean_absolute_difference_as_percent_of_the_mean_size": 13.6, "mean_absolute_difference_in_changes_between_members_as_percent_of_their_mean_size": 40.2}, "HSE06 against r²SCAN+rVV10": {"on_each_member's_sign": {"agree": 3, "disagree": 0}, "on_each_pair's_order": {"agree": 3, "disagree": 0}, "mean_difference": -2.4, "mean_absolute_difference_as_percent_of_the_mean_size": 4.4, "mean_absolute_difference_in_changes_between_members_as_percent_of_their_mean_size": 17.9}}}, {"quantity": "the polarisation that reverses by the layered hexagonal structure, in μC/cm²", "methods_and_checks": ["DFT, from structures that the learned potential PET-MAD proposed. Each semilocal functional has its own relaxations, and any other method is a single point on those of r²SCAN+rVV10. The nearest checks against measurements follow, for r²SCAN+rVV10. The polarisation, against the remanent one of AlScN, AlBN, AlYN, AlGdN, GaScN and ZnMgO films: 7% off on 15 values (mark 10%); the changes are 37% off; 6 of 6 go the right way. This met our marks."], "members": [{"member": "Ti", "r²SCAN+rVV10": 106.5, "r²SCAN": 107.3, "PBEsol": 104.1, "LDA": 103.7}, {"member": "Zr", "r²SCAN+rVV10": 101.2, "r²SCAN": 102.3, "PBEsol": 98.3, "LDA": 97.4}, {"member": "Hf", "r²SCAN+rVV10": 101.7, "r²SCAN": 102.9, "PBEsol": 99.0, "LDA": 98.2}], "agreement": {"margin": 0.3, "all methods": {"on_each_member's_sign": {"agree": 3, "disagree": 0}, "on_each_pair's_order": {"agree": 3, "disagree": 0}}, "r²SCAN against r²SCAN+rVV10": {"on_each_member's_sign": {"agree": 3, "disagree": 0}, "on_each_pair's_order": {"agree": 3, "disagree": 0}, "mean_difference": 1.03, "mean_absolute_difference_as_percent_of_the_mean_size": 1.0, "mean_absolute_difference_in_changes_between_members_as_percent_of_their_mean_size": 7.5}, "PBEsol against r²SCAN+rVV10": {"on_each_member's_sign": {"agree": 3, "disagree": 0}, "on_each_pair's_order": {"agree": 3, "disagree": 0}, "mean_difference": -2.67, "mean_absolute_difference_as_percent_of_the_mean_size": 2.6, "mean_absolute_difference_in_changes_between_members_as_percent_of_their_mean_size": 9.4}, "LDA against r²SCAN+rVV10": {"on_each_member's_sign": {"agree": 3, "disagree": 0}, "on_each_pair's_order": {"agree": 3, "disagree": 0}, "mean_difference": -3.37, "mean_absolute_difference_as_percent_of_the_mean_size": 3.3, "mean_absolute_difference_in_changes_between_members_as_percent_of_their_mean_size": 18.9}}}]}